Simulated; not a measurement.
{"formula": "C10H12CuN2O8S2", "space_group": "P2_1/c", "property": "relaxed structure and formation energy", "method": {"name": "r²SCAN+rVV10", "program": "dft", "known_error": "On molecular and organic crystals with hydrogen in our tests, none with a Hubbard U, it put 14 formation energies 0.1 eV per atom below their measured enthalpies, and made volumes 5% too small, on average. Its competing phases and elements may have used any of our builds. Put on one zero, their energies agreed within 0.13 meV per atom in nine of ten, but about one magnetic run in fifty ended in another state."}, "notes": ["The hull is built from a list of measured and predicted phases of these elements, in the same method. Most of those were relaxed by a learned potential and then loosely by DFT, which in a few left the potential's cell as it was.", "In our tests the cohesive energies of 22 transition metals missed by 0.4 eV per atom on average, and a compound carries its elements' errors in proportion.", "The formation energy leaves out zero-point energy, which matters with so much hydrogen.", "An organic compound can lie far above the hull and still keep, since its bonds change only over high barriers.", "The groups are judged by their atoms' distances, and leave out bonds to metals.", "A label such as H1 counts that element's sites, in the structure's order.", "The formation energy is relative to N₂ molecules, H₂ molecules, fcc Cu, graphite, O₂ molecules and orthorhombic S₈.", "Our list of phases has no other structure of this formula, so none was compared.", "r²SCAN binds monovalent Cu in oxides too weakly against divalent Cu and the metal, by about 0.1 eV for each Cu atom in our test against measurement. So it makes Cu₂O unstable against CuO and Cu, though the real one is stable.", "Without a U, the gap in r²SCAN+rVV10 of a compound with moments on an open d shell can be several times too narrow.", "r²SCAN+rVV10 can choose the wrong magnetic order, or give one to a crystal that really has none."], "caution": "Some of these results are doubtful; see the notes after them.", "structure": {"cell": {"a": 8.931, "b": 8.743, "c": 9.999, "beta": 119.63}, "sites": [["N", "4e", 0.1358, 0.0368, 0.2244], ["H", "4e", 0.0336, 0.6473, 0.783], ["H", "4e", 0.2167, 0.5148, 0.3991], ["H", "4e", 0.246, 0.2253, 0.1841], ["H", "4e", 0.2877, 0.5795, 0.5655], ["H", "4e", 0.4299, 0.1103, 0.6568], ["H", "4e", 0.4422, 0.2196, 0.9629], ["Cu", "2a", 0, 0, 0], ["C", "4e", 0.1258, 0.5544, 0.8275], ["C", "4e", 0.229, 0.5295, 0.9838], ["C", "4e", 0.2463, 0.1549, 0.2731], ["C", "4e", 0.3464, 0.0902, 0.5352], ["C", "4e", 0.3541, 0.1847, 0.4278], ["O", "4e", 0.0467, 0.7209, 0.0437], ["O", "4e", 0.2213, 0.0066, 0.9976], ["O", "4e", 0.2442, 0.5452, 0.246], ["O", "4e", 0.3572, 0.7404, 0.6689], ["S", "4e", 0.2161, 0.6487, 0.1214]], "relaxed_in": "r²SCAN+rVV10", "before_relaxation": {"source": "a measured one from the Crystallography Open Database", "space_group": "P2_1/c", "cell": {"a": 9.004, "b": 8.858, "c": 10.004, "beta": 119.77}, "sites": [["N", "4e", 0.137, 0.0349, 0.2264], ["H", "4e", 0.047, 0.63, 0.787], ["H", "4e", 0.213, 0.511, 0.414], ["H", "4e", 0.243, 0.214, 0.201], ["H", "4e", 0.287, 0.554, 0.556], ["H", "4e", 0.417, 0.1, 0.641], ["H", "4e", 0.427, 0.236, 0.964], ["Cu", "2a", 0, 0, 0], ["C", "4e", 0.1271, 0.5561, 0.8292], ["C", "4e", 0.2286, 0.5326, 0.9858], ["C", "4e", 0.2472, 0.1514, 0.2773], ["C", "4e", 0.3447, 0.0862, 0.539], ["C", "4e", 0.3533, 0.1801, 0.4325], ["O", "4e", 0.0503, 0.7263, 0.0414], ["O", "4e", 0.2182, 0.0072, 0.9958], ["O", "4e", 0.2414, 0.5544, 0.2457], ["O", "4e", 0.3576, 0.7397, 0.6672], ["S", "4e", 0.2169, 0.6533, 0.1209]]}}, "values": {"formation_energy_eV_per_atom": -0.497, "energy_above_hull_meV_per_atom": 223, "cohesive_energy_eV_per_atom": 4.72, "band_gap_eV": 1.96, "gap_is_direct": false, "least_direct_gap_eV": 2.04, "density_g_per_cm3": 2.03, "volume_Å3_per_atom": 9.7, "magnetic_order": "ferromagnetic", "kind_of_order_is_decided_in_this_method": false, "net_moment_μB_per_formula_unit": 1.0, "covalent_groups_of_non_metals_per_formula_unit": {"C5H4NO3S": 2, "H2O": 2}, "dimensions_of_bonding": 2, "is_polar": false, "nearest_neighbours_Å": {"H–O": 0.98, "H–C": 1.08, "N–C": 1.34, "C–C": 1.38, "O–S": 1.46, "N–Cu": 1.98}, "neighbours": {"N": "2 C at 1.34 Å (120° apart) and 1 Cu at 1.98 Å", "H1, H3, H5 and H6": "1 C at 1.08 Å", "H2 and H4": "1 O at 0.98 to 0.99 Å, facing 1 O at 1.67 to 1.69 Å (O–H···O 168 to 170°)", "Cu": "2 N at 1.98 Å and 4 O (2 at 1.99 and 2 at 2.48 Å) [CuN₂O₄ octahedron, uneven bonds]", "C1 and C3": "1 H at 1.08 Å, 1 N at 1.34 Å and 1 C at 1.38 Å (N–C–C 121 to 122°)", "C2": "2 C at 1.38 and 1.39 Å (120° apart) and 1 S at 1.77 Å", "C4 and C5": "1 H at 1.08 Å and 2 C at 1.38 to 1.39 Å (C–C–C 119°)", "O1": "1 S at 1.46 Å and 1 Cu at 2.48 Å (S–O–Cu 124°)", "O2": "2 H at 0.98 and 0.99 Å (105° apart) and 1 Cu at 1.99 Å", "O3 and O4": "1 S at 1.46 to 1.47 Å", "S": "3 O (2 at 1.46 and 1 at 1.47 Å) and 1 C at 1.77 Å"}, "lowest_mixture_of_other_formulas": [{"formula": "NH4HCO3", "space_group": "Pccn", "share_of_atoms": 0.571, "formation_energy_eV_per_atom": -0.965, "structure_is_from": "the Materials Project"}, {"formula": "C", "share_of_atoms": 0.214}, {"formula": "CuS2", "space_group": "Pnnm", "share_of_atoms": 0.086, "formation_energy_eV_per_atom": -0.214, "structure_is_from": "the Materials Project"}, {"formula": "H2O", "space_group": "R-3", "share_of_atoms": 0.086, "formation_energy_eV_per_atom": -1.067, "structure_is_from": "the Materials Project"}, {"formula": "CO2", "space_group": "Pa-3", "share_of_atoms": 0.043, "formation_energy_eV_per_atom": -1.384, "structure_is_from": "the Materials Project"}], "energy_above_that_mixture_meV_per_atom": 223}, "measured": ["Measured at 95 K: a = 9.004 Å, b = 8.858 Å, c = 10.004 Å and β = 119.77° (Legrand et al., Inorganic chemistry, 2007; COD 4333391). The relaxed volume is 2.0% smaller. In the measured cell, the relaxed fractional coordinates put every atom but H within 0.09 Å of its measured place, and every H within 0.25 Å. A measured place of H is often rough, above all where it was found with X-rays, which hardly see H and put it too near the atom that it is bonded to."], "notes_on_the_results": {"notes": ["DFT reaches this structure both by itself and after a learned potential has taken the relaxation's first steps. No distortion of lower symmetry was looked for, except any that an order of spins or orbitals brings, so the crystal may be unstable against one.", "Another state ties with parallel spins, which are shown by convention.", "The lowest orders that were compared lie within 1 meV per magnetic atom of each other, so in this method the crystal would order only below about 10 K, if at all, unless other pairs of spins couple more strongly.", "Through its 2 N and 4 O, Cu shares corners with 2 S. Through its 3 O, S shares a corner with 1 Cu. That count leaves out C.", "The strongest bonds, judged by their lengths, form layers, and the shortest contact between those is H–O at 2.16 Å. Between atoms other than H it is C–O at 3.12 Å.", "The magnetic order is undecided, since the lowest states are too close to rank with confidence.", "The gap depends on the order: in r²SCAN+rVV10 and on the same k-points, another state, with opposed spins and no net moment, has a gap that is 0.06 eV wider.", "The band gap runs from the top of the valence bands at Γ in the majority spin to the bottom of the conduction bands at a point near k = (0.06, 0.02, −0.42) in the other. At their nearest, the two edges' k-points lie 0.29 Å⁻¹ apart. The least direct gap within one spin lies at a point near k = (0.16, 0, −0.34). Here k is in the reciprocal axes of the conventional cell."]}, "run_times": {"relaxation_and_ground_state": ["The learned potential PET-MAD, first guess at the structure, which DFT may not use (70 atoms): 31 s on 4 vCPUs (AMD EPYC).", "r²SCAN+rVV10 single point, 10 runs: from 9 s (70 atoms, 12 k-points, light settings) to 21 s (140 atoms, 9 k-points, spin-polarised, light settings) on 16 vCPUs (AMD EPYC), summing to 2.6 min.", "r²SCAN+rVV10 relaxation, 5 runs (spin-polarised): from 42 s (70 atoms, 12 k-points, 9 steps) to 1.9 min (140 atoms, 36 k-points, 2 steps) on 16 vCPUs (AMD EPYC), summing to 5.5 min.", "r²SCAN+rVV10 single point with band energies, 2 runs (70 atoms, 72 k-points, spin-polarised): 55 s (bands at 37 k-points) and 77 s (bands at 70 k-points) on 16 vCPUs (AMD EPYC).", "Together these used 2.8 vCPU-hours."]}}